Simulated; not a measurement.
{"material": "amorphous SiO₂/largely crystalline HfO₂ with an oxide layer of 75% Ga and 25% Y", "family": "dipole layers between amorphous silica and largely crystalline hafnia", "design": {"dopant": "Ga", "codopant": "Y", "share": 25}, "added_cations_1e14_per_cm2": {"Ga": 5.44, "Y": 1.81}, "method": "Learned potentials made this structure. NEP89 quenched the two films, and PET-MAD relaxed them, and then, with every mass set to 25 u, melted the middle of the stack at 5000 K, held it at 3200 K for 4.5 ps, cooled it to 1400 K in 9 ps and then to 100 K, and relaxed it. r²SCAN at 500 eV (PAW, Γ point, dipole correction) then relaxed it for up to 12 steps, towards 0.12 eV/Å. Atoms tagged 0 stayed where the potentials put them, and those tagged 2 moved as one body. The undoped stacks' and crystalline oxides' values were calculated beforehand in the DFT code, with the same PAW files. A threshold shift is the vacuum step of a blank, which is the same stack with a layer of HfO₂, less this stack's.", "check_against_measurements": "This method missed its check: for six elements, differences between mean shifts were 0.32 V off, where 0.25 was allowed and predicting no change gives 0.44. That supports a large change's direction, and not its size. The other quantities are unchecked. No measured shift was compared for Ga. Measured with Y alone, in other stacks: −0.14 V for 0.1 nm of its oxide, and −0.22 V for 0.7 nm (Zheng et al., IEEE Transactions on Electron Devices, 2022).", "limits": "There is no silicon channel, gate metal or fixed charge, and the layer was put at the interface by hand. The potentials have no explicit long-range electrostatics. PET-MAD's energies favour large dipoles more than r²SCAN's do, so it probably exaggerates differences between layers. The slab's free faces can set its gap. The melt's height is fixed by an assumed volume for each oxide, which the added thickness mostly repeats.", "note": "This is one small glass. Its step scatters from glass to glass by 0.6 to 1.2 V, depending on the layer, so only the mean of many is a prediction. A state's shares are as the DFT code divides it among the atoms, and another division would give other shares.", "zero_of_the_shifts": "The blank only adds HfO₂ to HfO₂, which should shift nothing, yet its vacuum step lies 0.26 ± 0.05 V from that of the stack with no layer, for an unknown cause. So the zero of these shifts is unsure by about that much, and those from the blank were mostly more negative than the measured ones. This layer's mean shift is negative from the blank and positive from the stack with no layer, so the calculation doesn't show which way it moves a threshold.", "threshold_shift_of_all_cells_V": {"mean": -0.03, "standard_error": 0.063, "cells": 128, "mean_from_the_stack_with_no_layer": 0.234}, "r2SCAN": {"vacuum_step_hafnia_less_silica_eV": -1.492, "slab_gap_eV": 3.909, "highest_filled_state_shares": {"O": 0.94, "Si": 0.0, "Hf": 0.04, "Ga": 0.02, "Y": 0.0}, "lowest_empty_state_shares": {"O": 0.39, "Si": 0.0, "Hf": 0.59, "Ga": 0.02, "Y": 0.0}, "threshold_shift_V": 0.077, "largest_force_left_eV_per_angstrom": 0.091, "dopants": {"Ga": {"effective_coordination_number": 4.11, "oxygen_bond_angstrom": 1.877, "share_of_its_oxygens_on_Si": 0.26, "share_of_its_oxygens_on_Hf": 0.65}, "Y": {"effective_coordination_number": 5.71, "oxygen_bond_angstrom": 2.297, "share_of_its_oxygens_on_Si": 0.5, "share_of_its_oxygens_on_Hf": 0.5}}, "Si_O_Si_bridges": 43, "oxygens_on_one_Si": 10, "O_O_bonds": 0}, "structure_from_the_learned_potentials": {"cell_angstrom": [10.5, 10.5, 29.0], "elements": "O O O O O Si Si O Si Si Si O Si Si O O O Si O Si Si O O Si Si Si O O O O O Si O O O O O O O O Si O O O Si O O O O O O O O Si O O O Si Si O Si Si Si O Si O Si O O O O O Hf O O O Hf O Hf O O O O O O O Hf O O O Hf Hf O O O O Hf O O O O O O Hf Hf O Hf O Hf O O Hf O O Hf Hf O O Hf O Hf O Hf O Hf O Hf O O Hf O Hf O O Hf O O O O O O O Hf Hf Ga O Ga O O O O Y Ga O O O Ga Ga Y O O Ga O O", "tags": "10101100000011110010110100110001001100111010000101011100101101001011011021122222121211221221222121211111111222211122211221121112221212122121121111111111111111111111", "positions_angstrom": [[0.934, 7.626, 11.563], [6.463, 9.793, 5.396], [8.297, 6.34, 12.49], [7.145, 3.904, 5.776], [6.149, 4.65, 12.763], [9.464, 0.694, 9.226], [5.062, 9.721, 6.234], [4.737, 3.018, 6.32], [2.286, 0.317, 6.313], [1.471, 7.931, 7.582], [6.609, 5.971, 8.669], [3.157, 4.156, 8.05], [0.598, 5.131, 14.386], [1.778, 6.234, 11.841], [1.205, 8.078, 9.151], [3.721, 3.693, 13.502], [5.326, 6.929, 8.294], [5.747, 4.28, 6.511], [3.087, 6.538, 12.734], [3.699, 2.698, 7.509], [0.092, 8.3, 10.295], [4.89, 2.884, 11.268], [3.79, 0.089, 5.677], [5.19, 3.429, 12.783], [8.681, 3.822, 6.344], [6.807, 9.943, 8.663], [10.13, 9.912, 10.07], [5.567, 7.384, 13.574], [4.597, 8.189, 6.124], [6.177, 4.528, 8.062], [0.676, 4.201, 8.688], [3.996, 2.028, 10.249], [8.748, 3.639, 7.964], [8.982, 10.395, 5.456], [0.897, 5.135, 12.736], [6.95, 6.035, 10.228], [1.889, 9.407, 7.025], [8.011, 6.479, 7.948], [9.835, 2.161, 9.896], [7.828, 0.598, 9.229], [2.146, 4.21, 9.379], [4.516, 2.015, 8.728], [5.858, 2.214, 13.623], [9.978, 0.842, 7.673], [9.97, 1.032, 6.057], [5.452, 10.163, 7.773], [8.366, 7.775, 5.634], [2.507, 2.812, 10.268], [2.732, 6.909, 7.33], [4.094, 8.618, 11.751], [0.962, 0.732, 5.449], [3.497, 0.929, 13.683], [3.941, 0.472, 10.684], [4.079, 7.779, 13.17], [9.45, 2.54, 5.697], [2.49, 1.681, 7.187], [9.242, 7.412, 10.256], [7.912, 9.303, 5.975], [5.008, 9.816, 11.194], [6.104, 9.396, 10.052], [9.066, 6.73, 6.688], [8.442, 6.123, 10.918], [4.341, 6.862, 6.985], [4.889, 5.607, 6.08], [5.145, 0.776, 13.727], [9.337, 5.275, 6.006], [9.714, 3.692, 9.268], [5.758, 10.411, 12.502], [0.046, 7.358, 7.018], [2.203, 5.439, 10.447], [9.21, 4.738, 10.404], [7.828, 9.237, 7.608], [9.636, 9.373, 22.064], [1.775, 1.122, 18.019], [9.802, 7.617, 18.155], [0.249, 0.623, 21.785], [6.967, 7.623, 23.155], [5.816, 2.373, 23.594], [4.377, 2.371, 22.075], [3.008, 9.365, 23.537], [9.432, 9.476, 19.948], [0.564, 5.874, 23.6], [9.592, 4.721, 14.737], [5.817, 5.876, 23.594], [7.017, 2.378, 19.159], [6.898, 0.25, 17.567], [6.968, 4.124, 23.16], [3.007, 5.868, 23.548], [4.197, 9.25, 19.928], [0.249, 4.121, 21.788], [9.633, 2.373, 22.067], [2.809, 7.427, 19.442], [2.971, 0.622, 21.59], [5.496, 4.121, 21.779], [3.008, 2.364, 23.553], [1.596, 3.904, 14.933], [9.635, 5.873, 22.063], [6.982, 9.482, 19.722], [0.564, 2.37, 23.604], [1.753, 6.699, 17.758], [9.572, 2.364, 19.718], [9.575, 2.456, 16.386], [7.296, 4.955, 17.889], [5.457, 2.34, 17.54], [8.295, 4.176, 16.196], [4.09, 7.696, 17.704], [2.548, 7.384, 16.036], [5.498, 7.619, 21.769], [4.379, 5.869, 22.074], [2.974, 7.609, 21.589], [8.255, 2.377, 23.532], [8.274, 7.764, 19.523], [4.335, 0.338, 17.859], [4.169, 5.955, 19.98], [1.716, 7.618, 23.174], [1.714, 4.118, 23.18], [8.224, 4.123, 21.576], [1.551, 5.835, 19.985], [5.767, 6.198, 17.068], [8.224, 0.627, 21.575], [6.965, 0.624, 23.158], [9.144, 5.874, 19.972], [2.997, 0.42, 19.428], [8.255, 9.374, 23.525], [3.212, 4.236, 19.433], [3.904, 2.313, 19.851], [8.17, 0.545, 19.225], [2.972, 4.111, 21.596], [0.565, 9.371, 23.602], [4.381, 9.37, 22.066], [9.781, 0.245, 17.71], [1.716, 0.619, 23.176], [1.706, 9.234, 19.362], [0.252, 7.624, 21.78], [8.209, 4.043, 19.424], [5.816, 9.373, 23.588], [8.256, 5.877, 23.527], [3.857, 2.464, 16.184], [8.226, 7.621, 21.573], [6.33, 8.296, 16.524], [6.501, 7.209, 18.764], [5.494, 0.623, 21.773], [0.285, 2.469, 18.013], [5.585, 9.132, 18.301], [0.264, 5.925, 18.615], [1.713, 3.792, 18.252], [0.372, 9.202, 18.052], [3.38, 8.504, 14.485], [3.997, 5.742, 15.888], [0.97, 1.032, 14.874], [5.402, 0.108, 15.175], [1.899, 2.348, 13.36], [3.465, 4.067, 15.375], [9.713, 4.414, 17.942], [6.8, 2.869, 16.252], [1.114, 6.499, 15.025], [9.823, 0.718, 15.721], [6.834, 6.1, 13.58], [2.938, 0.303, 15.872], [6.989, 5.674, 15.444], [8.547, 10.202, 15.016], [6.993, 9.887, 15.822], [1.598, 9.144, 16.576], [4.776, 4.219, 18.038]]}, "structure_after_r2SCAN": {"cell_angstrom": [10.5, 10.5, 29.0], "elements": "O O O O O Si Si O Si Si Si O Si Si O O O Si O Si Si O O Si Si Si O O O O O Si O O O O O O O O Si O O O Si O O O O O O O O Si O O O Si Si O Si Si Si O Si O Si O O O O O Hf O O O Hf O Hf O O O O O O O Hf O O O Hf Hf O O O O Hf O O O O O O Hf Hf O Hf O Hf O O Hf O O Hf Hf O O Hf O Hf O Hf O Hf O Hf O O Hf O Hf O O Hf O O O O O O O Hf Hf Ga O Ga O O O O Y Ga O O O Ga Ga Y O O Ga O O", "tags": "10101100000011110010110100110001001100111010000101011100101101001011011021122222121211221221222121211111111222211122211221121112221212122121121111111111111111111111", "positions_angstrom": [[0.966, 7.655, 11.54], [6.463, 9.793, 5.396], [8.411, 6.399, 12.438], [7.145, 3.904, 5.776], [6.17, 4.811, 12.599], [9.459, 0.705, 9.223], [5.062, 9.721, 6.234], [4.737, 3.018, 6.32], [2.286, 0.317, 6.313], [1.471, 7.931, 7.582], [6.609, 5.971, 8.669], [3.157, 4.156, 8.05], [0.736, 5.112, 14.202], [1.867, 6.288, 11.738], [1.232, 8.115, 9.144], [3.804, 3.724, 13.337], [5.326, 6.929, 8.294], [5.747, 4.28, 6.511], [3.187, 6.597, 12.617], [3.699, 2.698, 7.509], [0.113, 8.33, 10.279], [4.978, 3.013, 11.107], [3.79, 0.089, 5.677], [5.275, 3.55, 12.618], [8.681, 3.822, 6.344], [6.807, 9.943, 8.663], [10.141, 9.938, 10.071], [5.7, 7.496, 13.358], [4.597, 8.189, 6.124], [6.177, 4.528, 8.062], [0.676, 4.201, 8.688], [4.021, 2.093, 10.233], [8.748, 3.639, 7.964], [8.982, 10.395, 5.456], [1.05, 5.106, 12.567], [6.984, 6.058, 10.216], [1.889, 9.407, 7.025], [8.011, 6.479, 7.948], [9.837, 2.168, 9.889], [7.821, 0.61, 9.221], [2.153, 4.242, 9.358], [4.516, 2.015, 8.728], [6.018, 2.332, 13.383], [9.978, 0.842, 7.673], [9.97, 1.032, 6.057], [5.452, 10.163, 7.773], [8.366, 7.775, 5.634], [2.521, 2.863, 10.303], [2.732, 6.909, 7.33], [4.104, 8.702, 11.627], [0.962, 0.732, 5.449], [3.674, 1.0, 13.457], [3.988, 0.546, 10.671], [4.194, 7.839, 13.004], [9.45, 2.54, 5.697], [2.49, 1.681, 7.187], [9.286, 7.421, 10.182], [7.912, 9.303, 5.975], [5.058, 9.875, 11.115], [6.127, 9.351, 10.011], [9.066, 6.73, 6.688], [8.49, 6.148, 10.87], [4.341, 6.862, 6.985], [4.889, 5.607, 6.08], [5.315, 0.9, 13.532], [9.337, 5.275, 6.006], [9.715, 3.691, 9.26], [5.909, 10.469, 12.351], [0.046, 7.358, 7.018], [2.277, 5.535, 10.325], [9.233, 4.744, 10.39], [7.828, 9.237, 7.608], [9.968, 9.286, 21.708], [1.985, 1.028, 17.75], [10.083, 7.522, 17.813], [0.58, 0.536, 21.429], [7.299, 7.536, 22.8], [6.148, 2.286, 23.239], [4.708, 2.284, 21.719], [3.34, 9.278, 23.181], [9.769, 9.391, 19.571], [0.896, 5.787, 23.245], [9.715, 4.738, 14.487], [6.148, 5.79, 23.239], [7.314, 2.312, 18.868], [7.115, 0.315, 17.253], [7.3, 4.037, 22.805], [3.338, 5.781, 23.193], [4.502, 9.174, 19.596], [0.581, 4.035, 21.432], [9.965, 2.287, 21.711], [3.111, 7.36, 19.126], [3.303, 0.535, 21.234], [5.828, 4.034, 21.423], [3.339, 2.277, 23.198], [1.693, 3.869, 14.775], [9.966, 5.787, 21.708], [7.318, 9.405, 19.319], [0.896, 2.284, 23.248], [2.042, 6.616, 17.489], [9.906, 2.283, 19.351], [9.74, 2.41, 16.068], [7.551, 4.853, 17.665], [5.7, 2.177, 17.197], [8.474, 4.133, 15.931], [4.369, 7.61, 17.396], [2.747, 7.334, 15.766], [5.83, 7.533, 21.413], [4.711, 5.782, 21.718], [3.306, 7.522, 21.233], [8.587, 2.29, 23.177], [8.558, 7.68, 19.159], [4.548, 0.219, 17.513], [4.489, 5.866, 19.608], [2.048, 7.532, 22.818], [2.046, 4.031, 22.824], [8.556, 4.036, 21.22], [1.863, 5.722, 19.676], [5.886, 5.969, 16.933], [8.556, 0.54, 21.22], [7.297, 0.537, 22.802], [9.472, 5.796, 19.637], [3.27, 0.325, 19.094], [8.587, 9.287, 23.169], [3.473, 4.158, 19.096], [4.198, 2.23, 19.476], [8.453, 0.502, 18.868], [3.303, 4.024, 21.24], [0.897, 9.284, 23.246], [4.713, 9.283, 21.711], [9.986, 0.171, 17.345], [2.048, 0.532, 22.82], [1.996, 9.137, 19.072], [0.584, 7.537, 21.424], [8.531, 3.936, 19.116], [6.148, 9.286, 23.232], [8.588, 5.79, 23.172], [4.032, 2.403, 15.965], [8.558, 7.534, 21.217], [6.603, 8.382, 16.178], [6.78, 7.147, 18.405], [5.826, 0.536, 21.417], [0.564, 2.426, 17.607], [5.875, 9.065, 17.922], [0.546, 5.845, 18.31], [2.007, 3.723, 17.872], [0.598, 9.157, 17.814], [3.542, 8.597, 14.317], [4.14, 5.688, 15.63], [1.174, 1.011, 14.628], [5.601, 0.256, 14.978], [2.028, 2.355, 13.127], [3.568, 4.008, 15.222], [9.998, 4.352, 17.603], [6.995, 2.824, 15.938], [1.255, 6.486, 14.816], [10.014, 0.677, 15.4], [6.927, 6.18, 13.48], [3.122, 0.212, 15.58], [7.094, 5.628, 15.278], [8.712, 10.29, 14.596], [7.21, 9.942, 15.472], [1.804, 9.073, 16.339], [5.04, 4.163, 17.696]]}, "run_times": ["melt and quench of 2 cells with the learned potential PET-MAD, 64 runs (164 atoms): 2,656 to 9,174 s each on 4 vCPUs (AMD EPYC, Intel Xeon).", "r²SCAN relaxation, 128 runs (164 atoms): 116 to 869 s each on 16 vCPUs (AMD EPYC, Intel Xeon).", "HSE06 single point, 4 runs (164 atoms): 796 to 1,583 s each on 16 vCPUs (Intel Xeon)."]}